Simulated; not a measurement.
{"formula": "Hg3Te2Br2", "space_group": "I2_13", "property": "orbital make-up of the electronic states", "method": {"name": "r²SCAN+rVV10, with Löwdin's projections of the states", "program": "our DFT code", "known_error": "In our tests on 61 crystals, our DFT code and VASP agreed within 0.05 eV on a centre and 1 point on a share nine times in ten, but another choice of orbitals often changes a share by 10 to 60% of itself, and typically moves a centre by 0.1 eV, or by 0.3 for an early metal's d and 0.7 for a metal's p."}, "notes": ["Our DFT code projects the states on free atoms' orbitals, made orthogonal by Löwdin's method, and our own script averages over energy, so counts and shares are approximate.", "A shell's centre is the mean energy of the middle 80% of its filled states, over all its element's atoms, and its marks are the means around their 10% and 90% points. Its count includes its share of the bonds, so a formally empty shell has one too.", "Energies are from the valence-band top, and states are counted down to −17 eV. A shell may have gaps between its marks, so its centre is a mean and needn't be a level. Weight in a distant band can pull a mark far out, and the centre too.", "The shares of the highest filled and the lowest empty state are means over any states that are degenerate with them. Those within 0.3 eV can differ, since a flatter band nearby can outweigh that state.", "These states are calculated without spin–orbit coupling, which would split Br 4p, Hg 5d and Te 5p.", "The remaining notes are on the crystal's structure and ground state.", "The gap in r²SCAN+rVV10 is typically 20 to 30% too narrow, by our tests."], "caution": "Some of these results are doubtful; see the notes after them.", "structure": {"cell": {"a": 9.574}, "sites": [["Hg", "12b", 0.3084, 0, 0.25], ["Te", "8a", 0.2794, 0.2794, 0.2794], ["Br", "8a", 0.0199, 0.0199, 0.0199]], "relaxed_in": "r²SCAN+rVV10", "starting_structure": "a measured one from the Crystallography Open Database"}, "values": {"filled_shells": {"Hg 5d": {"electrons_per_atom": 9.9, "centre_eV": -5.93, "lower_mark_eV": -6.5, "upper_mark_eV": -5.4}, "Te 5s": {"electrons_per_atom": 1.9, "centre_eV": -10.6, "lower_mark_eV": -11.4, "upper_mark_eV": -5.7}, "Te 5p": {"electrons_per_atom": 4.5, "centre_eV": -1.85, "lower_mark_eV": null, "upper_mark_eV": -0.4}, "Br 4p": {"electrons_per_atom": 5.7, "centre_eV": -1.31, "lower_mark_eV": -3.6, "upper_mark_eV": -0.3}}, "shares_within_0.3_eV_of_the_valence_band_top_percent": {"Br 4p": 61, "Te 5p": 26, "Hg 5d": 6, "the rest": 7}, "shares_within_0.3_eV_of_the_conduction_band_bottom_percent": {"Te 5p": 43, "Br 4p": 3, "Hg 5d": 2, "the rest": 53}, "shares_of_the_highest_filled_state_percent": {"Br 4p": 61, "Te 5p": 26, "Hg 5d": 6, "the rest": 7}, "shares_of_the_lowest_empty_state_percent": {"Te 5p": 42, "Br 4p": 2, "Hg 5d": 1, "the rest": 55}}, "ground_state": {"method": "r²SCAN+rVV10", "program": "our DFT code", "energy_above_hull_meV_per_atom": 0, "magnetic_order": "none"}, "notes_on_the_results": {"notes": ["Part of Te 5p lies far down, among the s bands, which pull its lower mark down to −5.2 eV, so that isn't given as a value.", "The rest of the states lies in shells that aren't named, such as most elements' outer s, or in no orbital, as between the atoms. At the conduction-band bottom it is so large that the named shells are a poor description. Most metals' empty p shells aren't projected on, so their neighbours' counts and shares take in part of that weight."]}, "run_times": {"this_property": ["Our DFT code, r²SCAN+rVV10 single point with density of states (14 atoms, 4×4×4 k-mesh, 8×8×8 k-mesh for the density of states): 38 s on 16 vCPUs (AMD EPYC)."]}}